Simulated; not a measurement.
{"formula": "Li3Tl2", "space_group": "R-3m", "property": "relaxed structure and formation energy", "method": {"name": "r²SCAN", "program": "our DFT code", "known_error": "On alloys and other crystals with few anions or none in our tests, it missed measured formation enthalpies by 0.05 eV per atom and volumes by 1.5% on average. Its competing phases and elements may have used any of our builds. Put on one zero, their energies agreed within 0.13 meV per atom in nine of ten, but about one magnetic run in fifty ended in another state."}, "notes": ["A learned potential took the relaxation's first steps, and DFT finished it. No distortion of lower symmetry was looked for, except any that an order of spins or orbitals brings, so the crystal may be unstable against one.", "The values with spin–orbit coupling rest on a further run, with no atom moved. All the others leave it out. In our tests on six compounds, our DFT code and VASP differed by 0.01 eV per atom on average in the coupling's effect on the formation energy.", "The hull is built from a list of measured and predicted phases of these elements, in the same method. Most of those were relaxed by a learned potential and then loosely by DFT, which in a few left the potential's cell as it was.", "Without spin–orbit coupling, which lowers free atoms of Tl, Pb, Bi and Po, the cohesive energy is too high.", "The states at the Fermi level are averaged over about 0.1 eV.", "A label such as Li1 counts that element's sites, in the structure's order.", "The formation energy is relative to bcc Li and hcp Tl.", "Our list of phases has no other structure of this formula, so none was compared."], "structure": {"cell": {"a": 4.808, "c": 14.717}, "sites": [["Li", "3a", 0, 0, 0], ["Li", "6c", 0, 0, 0.4061], ["Tl", "6c", 0, 0, 0.2133]], "relaxed_in": "r²SCAN", "before_relaxation": {"source": "a calculated one from the Alexandria database", "space_group": "R-3m", "cell": {"a": 4.835, "c": 14.776}, "sites": [["Li", "3a", 0, 0, 0], ["Li", "6c", 0, 0, 0.4069], ["Tl", "6c", 0, 0, 0.2165]]}}, "values": {"formation_energy_eV_per_atom": -0.269, "energy_above_hull_meV_per_atom": 0, "cohesive_energy_eV_per_atom": 2.05, "band_gap_eV": 0.0, "states_at_fermi_level_per_eV_per_atom": 0.22, "unenhanced_sommerfeld_coefficient_mJ_per_K2_per_mol_of_atoms": 0.53, "density_g_per_cm3": 7.26, "volume_Å3_per_atom": 19.64, "magnetic_order": "none", "formation_energy_with_spin_orbit_eV_per_atom": -0.306, "band_gap_with_spin_orbit_eV": 0.0, "states_at_fermi_level_with_spin_orbit_per_eV_per_atom": 0.22, "dimensions_of_bonding": 3, "is_polar": false, "nearest_neighbours_Å": {"Li–Li": 2.77, "Li–Tl": 2.84}, "neighbours": {"Li1": "6 Li at 2.97 Å and 8 Tl (2 at 3.14 and 6 at 3.29 Å)", "Li2": "4 Li (1 at 2.77 and 3 at 2.97 Å) and 4 Tl (1 at 2.84 and 3 at 2.86 Å)", "Tl": "8 Li at 2.84 to 3.29 Å and 3 Tl at 3.10 Å"}, "lowest_mixture_of_other_formulas": [{"formula": "Li2Tl", "space_group": "Cmcm", "share_of_atoms": 0.6, "formation_energy_eV_per_atom": -0.276, "structure_is_from": "the Materials Project"}, {"formula": "LiTl", "space_group": "Pm-3m", "share_of_atoms": 0.4, "formation_energy_eV_per_atom": -0.251, "structure_is_from": "the Materials Project"}], "energy_above_that_mixture_meV_per_atom": -3}, "notes_on_the_results": {"notes": ["The relaxed crystal is itself among the listed phases, one built by analogy with a form of Li₃In₂.", "No moments survive from a start with parallel spins."]}, "run_times": {"relaxation_and_ground_state": ["The learned potential PET-MAD, first guess at the structure, which DFT may not use (5 atoms): 11 s on 4 vCPUs (Intel Xeon).", "Our DFT code, r²SCAN single point, 4 runs (5 atoms): from 5 s (108 k-points, spin-polarised) to 8 s (432 k-points, spin-polarised, light settings) on 4 vCPUs (Intel Xeon), summing to 27 s.", "Our DFT code, r²SCAN relaxation (5 atoms, 432 k-points, 6 steps): 8 s on 4 vCPUs (Intel Xeon).", "Our DFT code, r²SCAN single point with band energies (5 atoms, 448 k-points, bands at 278 k-points): 15 s on 4 vCPUs (Intel Xeon).", "Our DFT code, r²SCAN single point with density of states (5 atoms, 200 k-points, 1,600-point k-mesh for the density of states): 7 s on 4 vCPUs (Intel Xeon).", "Our DFT code, r²SCAN+SOC single point with density of states (5 atoms, 200 k-points, 1,600-point k-mesh for the density of states): 10 s on 16 vCPUs (Intel Xeon).", "Together these used 7.2 vCPU-minutes."]}}